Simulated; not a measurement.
{"formula": "Ge", "crystal": "Ge", "space_group": "Fd-3m", "property": "how much a point defect lowers the lattice thermal conductivity", "of": {"defect": "Al between the atoms", "charge": 1, "unpaired_electrons": 0, "masses_amu": {"Al": 27.0}, "1e20_per_cm3_as_percent_of_the_atoms": 0.23}, "series": ["Defects between the atoms in Ge, at a charge of +1, as scatterers of heat", "Al between the atoms in Ge, at each charge, as a scatterer of heat", "Al between the atoms in different crystals, at a charge of +1, as a scatterer of heat"], "method": {"programs": "VASP 6.6.1 for the forces, phono3py 4.13 for three-phonon scattering and the Boltzmann equation, FourPhonon 1.3 for four-phonon scattering, and our own scripts for the sum over the three lowest branches, isotope scattering (by Tamura's formula), relaxations, force constants and T-matrix", "steps": ["The defect's spin and starting structure were taken from a separate search of ours in VASP, among several structures. By that search's energies in r²SCAN, set against HSE06's band edges, this is its stable charge for Fermi levels from 0 to 0.76 eV above the valence-band top, in a gap of 0.76 eV.", "It was relaxed in r²SCAN in supercells of 64 and 216 sites, and from r²SCAN's structure in HSE06 and in PBEsol in 64, each at that method's own lattice constants, in a uniform background charge. Since one k-point can distort a defect in the small supercell, r²SCAN relaxed it there with 4 symmetric ones, and the force that one alone then leaves was taken out of the other two methods' relaxations. Its distances and stretching constants are given for the large supercell in r²SCAN, and for the small one in the other two.", "In each of those, force constants were calculated for the guest and its first neighbours, and for any far-moved or spin-bearing atoms and their neighbours, by moves of ±0.02 Å, with symmetry used for equivalent atoms. HSE06 and PBEsol take the change from the small supercell to the large one from r²SCAN. Further out, to about 11 Å, the change in the force constants comes from the defect's strain and the pure crystal's third-order constants.", "Each phonon's rate of scattering is the T-matrix's, which holds to all orders for one defect in an endless crystal (after Mingo and others, 2010). It's averaged over the defect's orientations, multiplied by the concentration, and added to the phonon's other rates. A rate that is given for a frequency is a weighted mean over the phonons within about 12% of it, each scaled to it as the fourth power (or within about 20% and as the square, for the pure crystal's). So near a sharp resonance it can be far from the rate at that very frequency. Mass and bonds interfere, so their separate parts don't add up to the whole. A resonance here is a frequency at which one scattering channel's phase shift rises through an odd multiple of π/2, where that channel scatters as strongly as it can. It may be sharp or very broad, and is counted only if the shift goes on by at least 0.1π before it falls back. The shifts are found with the crystal's spectrum smoothed over about 0.2% of its highest frequency, so a resonance that needs a sharper feature of that spectrum, such as a flat band's edge, isn't counted. In 200 tests on coarser grids of frequencies and wavevectors, 96% gave the same result within 3%. In the others the lowest resonance moved by up to 60%, or was found on only one grid.", "The pure crystal was relaxed in each method, at 0 K and with no thermal expansion. HSE06's was relaxed in r²SCAN with the hybrid's change in the forces and stress added, as found in a supercell of 64 atoms.", "Its harmonic force constants come from moving each atom by ±0.02 Å, in r²SCAN in a supercell of 216 atoms. HSE06's and PBEsol's are those, plus the method's own difference from r²SCAN in 64 atoms. Each supercell has one k-point, away from Γ, and a cutoff of 420 eV. The host's Ge has its d shell in the PAW core.", "Its third- and fourth-order constants were fitted to the forces in small, randomly shaken supercells, in r²SCAN and in PBEsol. HSE06 has no fit of its own. It takes r²SCAN's, with the third order multiplied by 1.01, the ratio of the two methods' cubic forces in one shaken supercell.", "The conductivity is the lattice's alone, with three-phonon, four-phonon and natural isotope scattering, and is a mean over directions unless one is named. Relaxation times were summed over a mesh of 29,791 wavevectors, except in the three lowest branches, which our own script summed over 6,000 distinct ones that crowd towards Γ. There the three- and four-phonon rates are interpolated, with the three-phonon ones near Γ calculated on meshes two and four times as fine. For longer waves than were calculated, both are taken to fall as the square of the frequency. What the full solution of the Boltzmann equation adds to the relaxation times' result was taken from a mesh of 9,261 wavevectors, and the tunnelling between branches was added."], "known_error": "This method missed our pass mark against measurements at 300 K. For 11 impurities that give few free carriers, r²SCAN's added thermal resistivity is typically off by a factor of 1.6, either way, where the mark was 1.5. The worst three are off by 2.5 to 3, and the conductivity itself typically by 22%. Of 21 pairs of their samples that differ clearly, 15 are in the right order. A twelfth impurity gave no result. No interstitial is in that check. It's much worse for dopants that give free carriers. For five in Si, 3C-SiC and GaN, the measured added resistivity is typically four times r²SCAN's, and can be far more, probably because the carriers' own scattering is left out. So these values aren't those of a crystal with that many free carriers. The change in the force constants is cut off beyond the nearest atoms, in every method alike. Against r²SCAN's own forces for a frozen sound wave, on ten dopants, that put the bonds' part of the scattering off by about 10% in the middle of the acoustic band, and by a typical factor of 1.5 (2.7 at worst) at the lowest frequencies tested, either way. Against published calculations of 12 defects, r²SCAN's added resistivity is within 40% for nine. For three shallow dopants it's about two to four times smaller than theirs, which we haven't explained."}, "results": {"r²SCAN": {"mean_conductivity_at_300_K_without_free_carriers_W_per_m_K": {"pure": 57.9, "1e17 per cm³": 57.9, "1e18 per cm³": 57.4, "1e19 per cm³": 53.3, "1e20 per cm³": 37.8, "1e21 per cm³": 17.6}, "defects_per_cm3_that_lower_it_by": {"a tenth": 1.3e+19, "half": 2.6e+20}, "with_1e20_defects_per_cm3": {"fall_at_300_K_percent": 35, "added_thermal_resistivity_at_300_K_m_K_per_kW": 9.2, "conductivity_at_300_K_with_part_of_the_scattering_W_per_m_K": {"the change of the bonds alone, as if the guest had no mass": 39.8}, "other_conductivities_W_per_m_K": {"at 200 K": {"pure": 90.7, "with_defects": 54.1}, "at 400 K": {"pure": 42.4, "with_defects": 29.5}, "at 600 K": {"pure": 27.0, "with_defects": 20.6}, "with boundaries that limit free paths to 20 nm, at 300 K": {"pure": 8.64, "with_defects": 6.34}, "with boundaries that limit free paths to 100 nm, at 300 K": {"pure": 19.9, "with_defects": 12.1}, "with boundaries that limit free paths to 1000 nm, at 300 K": {"pure": 37.5, "with_defects": 21.5}}, "below_which_half_of_the_heat_is_carried_by_relaxation_times_at_300_K": {"frequency_THz": {"pure": 1.7}, "free_path_nm": {"pure": 270}}, "mean_scattering_rates_of_phonons_at_300_K_per_ns": {"0.5 THz": {"by_the_defects": 0.026, "by_their_bonds_alone": 0.024, "in_the_pure_crystal": 0.72}, "1 THz": {"by_the_defects": 0.46, "by_their_bonds_alone": 0.36, "in_the_pure_crystal": 3.2}, "1.5 THz": {"by_the_defects": 5.5, "by_their_bonds_alone": 3.2, "in_the_pure_crystal": 8.7}, "2 THz": {"by_the_defects": 68, "by_their_bonds_alone": 50, "in_the_pure_crystal": 21}, "3 THz": {"by_the_defects": 42, "by_their_bonds_alone": 38, "in_the_pure_crystal": 58}, "4 THz": {"by_the_defects": 170, "by_their_bonds_alone": 84, "in_the_pure_crystal": 55}}}, "lowest_resonance": {"frequency_THz": 4.2}, "the_guest's_neighbours": [{"to": "4 Ge", "distance_Å": 2.59, "stretching_constant_eV_per_Å2": 4.0}, {"to": "6 Ge", "distance_Å": 2.89, "stretching_constant_eV_per_Å2": 1.6}], "principal_stiffnesses_against_moving_that_atom_alone_eV_per_Å2": {"Al": [5.9, 5.9, 5.9]}}, "HSE06": {"mean_conductivity_at_300_K_without_free_carriers_W_per_m_K": {"pure": 63.6, "1e17 per cm³": 63.6, "1e18 per cm³": 63.1, "1e19 per cm³": 59.0, "1e20 per cm³": 42.8, "1e21 per cm³": 20.9}, "defects_per_cm3_that_lower_it_by": {"a tenth": 1.5e+19, "half": 3e+20}, "with_1e20_defects_per_cm3": {"fall_at_300_K_percent": 33, "added_thermal_resistivity_at_300_K_m_K_per_kW": 7.6, "conductivity_at_300_K_with_part_of_the_scattering_W_per_m_K": {"the change of the bonds alone, as if the guest had no mass": 45.1}, "other_conductivities_W_per_m_K": {"at 200 K": {"pure": 99.6, "with_defects": 61.9}, "at 400 K": {"pure": 46.5, "with_defects": 33.2}, "at 600 K": {"pure": 29.7, "with_defects": 23.0}, "with boundaries that limit free paths to 20 nm, at 300 K": {"pure": 8.86, "with_defects": 6.55}, "with boundaries that limit free paths to 100 nm, at 300 K": {"pure": 20.7, "with_defects": 12.7}, "with boundaries that limit free paths to 1000 nm, at 300 K": {"pure": 39.8, "with_defects": 23.4}}, "below_which_half_of_the_heat_is_carried_by_relaxation_times_at_300_K": {"frequency_THz": {"pure": 1.7}, "free_path_nm": {"pure": 320}}, "mean_scattering_rates_of_phonons_at_300_K_per_ns": {"0.5 THz": {"by_the_defects": 0.02, "by_their_bonds_alone": 0.018, "in_the_pure_crystal": 0.64}, "1 THz": {"by_the_defects": 0.35, "by_their_bonds_alone": 0.27, "in_the_pure_crystal": 2.8}, "1.5 THz": {"by_the_defects": 3.6, "by_their_bonds_alone": 2.2, "in_the_pure_crystal": 8.0}, "2 THz": {"by_the_defects": 57, "by_their_bonds_alone": 39, "in_the_pure_crystal": 18}, "3 THz": {"by_the_defects": 42, "by_their_bonds_alone": 40, "in_the_pure_crystal": 58}, "4 THz": {"by_the_defects": 120, "by_their_bonds_alone": 60, "in_the_pure_crystal": 53}}}, "lowest_resonance": {"frequency_THz": 4.3}, "the_guest's_neighbours": [{"to": "4 Ge", "distance_Å": 2.59, "stretching_constant_eV_per_Å2": 4.1}, {"to": "6 Ge", "distance_Å": 2.88, "stretching_constant_eV_per_Å2": 1.7}], "principal_stiffnesses_against_moving_that_atom_alone_eV_per_Å2": {"Al": [6.1, 6.1, 6.1]}}, "PBEsol": {"mean_conductivity_at_300_K_without_free_carriers_W_per_m_K": {"pure": 48.4, "1e17 per cm³": 48.4, "1e18 per cm³": 48.1, "1e19 per cm³": 45.5, "1e20 per cm³": 33.7, "1e21 per cm³": 16.2}, "defects_per_cm3_that_lower_it_by": {"a tenth": 1.9e+19, "half": 3.3e+20}, "with_1e20_defects_per_cm3": {"fall_at_300_K_percent": 30, "added_thermal_resistivity_at_300_K_m_K_per_kW": 9.0, "conductivity_at_300_K_with_part_of_the_scattering_W_per_m_K": {"the change of the bonds alone, as if the guest had no mass": 35.3}, "other_conductivities_W_per_m_K": {"at 200 K": {"pure": 77.1, "with_defects": 49.0}, "at 400 K": {"pure": 35.0, "with_defects": 26.0}, "at 600 K": {"pure": 21.8, "with_defects": 17.5}, "with boundaries that limit free paths to 20 nm, at 300 K": {"pure": 7.3, "with_defects": 5.54}, "with boundaries that limit free paths to 100 nm, at 300 K": {"pure": 16.0, "with_defects": 10.4}, "with boundaries that limit free paths to 1000 nm, at 300 K": {"pure": 30.3, "with_defects": 18.8}}, "below_which_half_of_the_heat_is_carried_by_relaxation_times_at_300_K": {"frequency_THz": {"pure": 1.4}, "free_path_nm": {"pure": 370}}, "mean_scattering_rates_of_phonons_at_300_K_per_ns": {"0.5 THz": {"by_the_defects": 0.036, "by_their_bonds_alone": 0.032, "in_the_pure_crystal": 0.77}, "1 THz": {"by_the_defects": 0.67, "by_their_bonds_alone": 0.51, "in_the_pure_crystal": 3.5}, "1.5 THz": {"by_the_defects": 17, "by_their_bonds_alone": 9.7, "in_the_pure_crystal": 12}, "2 THz": {"by_the_defects": 41, "by_their_bonds_alone": 35, "in_the_pure_crystal": 34}, "3 THz": {"by_the_defects": 42, "by_their_bonds_alone": 41, "in_the_pure_crystal": 80}, "4 THz": {"by_the_defects": 250, "by_their_bonds_alone": 150, "in_the_pure_crystal": 99}}}, "lowest_resonance": {"frequency_THz": 4.0}, "the_guest's_neighbours": [{"to": "4 Ge", "distance_Å": 2.61, "stretching_constant_eV_per_Å2": 3.7}, {"to": "6 Ge", "distance_Å": 2.89, "stretching_constant_eV_per_Å2": 1.6}], "principal_stiffnesses_against_moving_that_atom_alone_eV_per_Å2": {"Al": [5.6, 5.6, 5.6]}}}, "agreement": "At 300 K, 1e20 of these defects per cm³ lower the mean conductivity by 35% in r²SCAN, 33% in HSE06 and 30% in PBEsol. So the methods roughly agree on the added resistivity, whose largest value is 1.21 times the smallest. The lowest resonance is at 4.2 THz in r²SCAN, 4.3 THz in HSE06 and 4.0 THz in PBEsol.", "structure": {"host": {"cell_in_Å": {"r²SCAN": {"a": 5.68}, "HSE06": {"a": 5.675}, "PBEsol": {"a": 5.701}}, "sites_in_r²SCAN": [["Ge", "8a", 0.125, 0.125, 0.125]], "origin_choice": 2, "starting_structure": "a measured one from the Crystallography Open Database"}, "the_guest's_place_in_r²SCAN_as_fractions_of_the_cell": [0.875, 0.375, 0.875], "nearby_atoms_in_r²SCAN_in_Å_from_the_guest_with_x_along_a_and_y_in_the_plane_of_a_and_b": [["Al", 0.0, 0.0, 0.0], ["Ge", 1.5, -1.5, 1.49], ["Ge", 1.5, 1.49, -1.5], ["Ge", -1.49, -1.5, -1.5], ["Ge", -1.49, 1.49, 1.49], ["Ge", 2.89, 0.0, 0.0], ["Ge", 0.0, 0.0, 2.89], ["Ge", 0.0, -2.89, 0.0], ["Ge", 0.0, 2.89, 0.0], ["Ge", 0.0, 0.0, -2.89], ["Ge", -2.89, 0.0, 0.0]]}, "notes": {"on all the methods": ["These values are for this defect alone, spread at random, with no clusters or precipitates. The higher concentrations may be far more than the crystal can dissolve.", "A charged defect comes with free carriers or with other defects that balance its charge, and their own scattering is left out, as is any heat that carriers conduct. For a shallow dopant, the free carriers can scatter more than the dopant does.", "Spin–orbit coupling is left out.", "In r²SCAN, the added resistivity at 1e20 per cm³ changes by 2% without the finest mesh of wavevectors, by relaxation times.", "In the small supercell, one k-point leaves a force of up to 0.23 eV/Å in r²SCAN on the structure that was relaxed with several. So the defect feels its periodic images strongly there, and the other methods' differences from r²SCAN are less sure.", "The pure crystal's band gap closes, or nearly so, at Γ in PBEsol. The supercells' k-points avoid Γ, and have a gap.", "The pure crystal's own force constants and scattering rates were calculated once beforehand, in 178 core-hours, which the runs below leave out.", "VASP prints its BRMIX warning once in a charged cell's first, rough run, since that starts from neutral atoms' density. That one is harmless."], "on r²SCAN": ["Left free, it lost some of the symmetry of r²SCAN's structure in the small supercell, but gained only 3 meV by that. The single k-point lacks that symmetry too and is the likely cause, so it was relaxed again with the symmetry held, and that is the structure used."]}, "run_times": ["r²SCAN relaxation in VASP, 3 runs (65 to 217 atoms): 289 to 1,552 s each on 32 vCPUs (AMD EPYC, Intel Xeon).", "r²SCAN relaxation in VASP (65 atoms): 51 s on 16 vCPUs (Intel Xeon).", "r²SCAN force constants in VASP (65 atoms): 854 s on 16 vCPUs (AMD EPYC).", "the change in the force constants, and the supercell's stability, 4 runs: 2 s each on 4 vCPUs (AMD EPYC, Intel Xeon).", "r²SCAN force constants in VASP, 3 runs (217 atoms): 1,702 to 2,382 s each on 32 vCPUs (AMD EPYC, Intel Xeon).", "the T-matrix, and the Boltzmann equation in phono3py, 3 runs: 327 to 435 s each on 16 vCPUs (AMD EPYC).", "the scattering's phase shifts, for any resonances, 3 runs: 77 to 87 s each on 16 vCPUs (AMD EPYC, Intel Xeon).", "HSE06 relaxation in VASP (65 atoms): 317 s on 16 vCPUs (AMD EPYC).", "HSE06 force constants in VASP (65 atoms): 1,185 s on 16 vCPUs (Intel Xeon).", "PBEsol relaxation in VASP (65 atoms): 54 s on 16 vCPUs (AMD EPYC).", "PBEsol force constants in VASP (65 atoms): 197 s on 16 vCPUs (AMD EPYC)."]}